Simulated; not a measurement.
{"formula": "ZrW2O8", "space_group": "P2_13", "property": "Seebeck coefficient against doping and temperature", "of": {"carriers": "electrons"}, "method": {"name": "Boltzmann equation at a constant relaxation time, on HSE06's bands with spin–orbit coupling, as our own script fitted them to its levels and r²SCAN's", "program": "The DFT code and BoltzTraP2 26.3.1", "known_error": "In our only tests with gaps over 1 eV in r²SCAN, on three oxides and TiCoSb, whose gaps reach 2.2 eV, it fell short of all 14 measured coefficients, typically by a third. Our checks add no k-points between the lines that a note describes, so a value can occasionally be off by several times what they show, above all where many bands cross near an edge, as in a supercell."}, "notes": ["Each mass is that of one parabolic band with as many electrons and the same conductivity or Seebeck coefficient.", "While one sign of carrier conducts, the coefficient depends on how the relaxation time changes with energy, and not on its length. The second set of values has scattering in proportion to the density of states, which in doped crystals missed measurements by more, nearly always falling short, and sometimes had the wrong sign.", "The highest power factor is sought among the dopings of 10¹⁷ to 10²¹ per cm³ that give the coefficient the carriers' own sign, and leave the Fermi level within 0.5 eV of the gap.", "Doping only moves the Fermi level in the static crystal's bands, which is crude at 10²¹ per cm³. Phonon drag and polarons are left out, and whether the crystal can be so doped or so heated isn't calculated.", "The remaining notes are on the crystal's structure and ground state.", "In a wide-gap oxide of Ti, V, Nb, Ta, Mo or W, the gap in r²SCAN is typically 0 to 15% below the measured edge of absorption, by our tests."], "caution": "The crystal's structure or ground state is in some doubt; see the notes after the results.", "values": {"net_doping_per_cm3": [1e+18, 1e+19, 1e+20, 1e+21], "seebeck_coefficient_microvolt_per_K": {"300 K": [-729, -531, -332, -130], "600 K": [-760, -562, -363, -157], "900 K": [-778, -580, -381, -178]}, "seebeck_coefficient_with_scattering_by_density_of_states_microvolt_per_K": {"300 K": [-722, -524, -327, -138], "600 K": [-775, -576, -378, -178], "900 K": [-794, -596, -397, -195]}, "conductivity_over_relaxation_time_1e18_per_ohm_m_s": {"300 K": [0.0074, 0.074, 0.74, 6.9], "600 K": [0.0059, 0.059, 0.58, 5.3], "900 K": [0.0048, 0.048, 0.47, 4.3]}, "fermi_level_above_the_conduction_band_bottom_eV": {"300 K": [-0.17, -0.11, -0.04, 0.03], "600 K": [-0.37, -0.25, -0.13, 0.0], "900 K": [-0.59, -0.41, -0.23, -0.04]}, "conductivity_mass_in_electron_masses": {"300 K": [3.8, 3.8, 3.8, 4.1], "600 K": [4.8, 4.8, 4.8, 5.3], "900 K": [5.9, 5.9, 5.9, 6.5]}, "seebeck_mass_in_electron_masses": {"300 K": [6.2, 6.2, 6.1, 5.0], "600 K": [3.9, 3.9, 3.9, 3.3], "900 K": [3.0, 3.0, 3.0, 2.6]}, "highest_power_factor_over_relaxation_time_1e10_W_per_m_K2_s": {"300 K": 13, "600 K": 14, "900 K": 14}, "doping_at_that_power_factor_per_cm3": {"300 K": 5e+20, "600 K": 7e+20, "900 K": 8e+20}, "seebeck_coefficient_at_that_power_factor_microvolt_per_K": {"300 K": -185, "600 K": -196, "900 K": -195}, "gap_of_these_bands_eV": 5.16}, "structure": {"cell": {"a": 9.21}, "sites": [["Zr", "4a", 0.2516, 0.2516, 0.2516], ["W", "4a", 0.5914, 0.5914, 0.5914], ["W", "4a", 0.8497, 0.8497, 0.8497], ["O", "4a", 0.484, 0.484, 0.484], ["O", "4a", 0.7409, 0.7409, 0.7409], ["O", "12b", 0.036, 0.8064, 0.8166], ["O", "12b", 0.0442, 0.3036, 0.188]], "relaxed_in": "r²SCAN", "starting_structure": "a measured one from the Crystallography Open Database"}, "ground_state": {"method": "r²SCAN", "program": "dft", "energy_above_hull_meV_per_atom": 47, "magnetic_order": "none"}, "notes_on_the_results": {"notes": ["The bands are r²SCAN's, corrected by a fit to HSE06's own levels at 34 k-points. Near the edges the fit misses a point that is left out of it by about 2 meV, on average.", "The bands have a gap of 5.16 eV, against a gap of 4.13 eV in r²SCAN with spin–orbit coupling.", "Within 0.3 eV of their bottom, the conduction bands have minima at X (3 valleys, shared by 2 bands), at a point near k = (0.19, 0.19, 0.19) (8 valleys, 0.19 eV higher) and at R (one valley, in one spin–orbit branch, 0.29 eV higher). Here k is in the reciprocal axes of the conventional cell. Valleys with a barrier of under 15 meV between them count as one. Where the coupling parts the spins, a valley that is named for a point may lie beside it. Where two bands cross, the interpolation can make the crossing look like a valley.", "The sums count the calculated bands' states within 1.2 eV of the band edges, with BoltzTraP2's limit on the Fermi function's argument (fd._FD_XMAX) set to 60. For the second set, our script finds the mean squared velocity at each energy in bins of 0.005 meV, on up to eight randomly shifted k-meshes.", "BoltzTraP2 interpolated the bands from 129 k-points that symmetry leaves distinct, and misses further points near the edges by about 1 meV. The crystal's lattice planes lie up to 9.2 Å apart, so each k-point near a band edge was put on a line of 12 across the zone, at right angles to those planes. As a check, the sums were repeated with lines of half as many, with other random shifts. That changes the given tables of Seebeck coefficients and conductivities by 4% or less, with a coefficient's size taken as at least 86 μV/K and at most 500.", "The remaining notes are on the crystal's structure and ground state.", "Another structure of this formula, one built by analogy with a form of ZrMo₂O₈, in space group C2/m, lies 5 meV per atom below the crystal."]}, "run_times": {"this_property": ["r²SCAN+SOC single point with band energies, 5 runs (44 atoms, 3×3×3 k-mesh): from 35 s (bands at 4 k-points) to 2.1 min (bands at 27 k-points) on 16 vCPUs (AMD EPYC), summing to 5.9 min.", "Gaussian-process model of a hybrid's correction to the bands, 3 runs: 1 to 2 s each on 4 vCPUs (AMD EPYC), summing to 5 s.", "HSE06+SOC single point with band energies, 5 runs (44 atoms, 2×2×2 k-mesh, bands at 6 k-points, light settings): 13 to 23 min each on 8 vCPUs (AMD EPYC), summing to 90 min.", "r²SCAN+SOC single point with band energies, 3 runs (44 atoms, 3×3×3 k-mesh): from 4.7 min (bands at 31 k-points) to 6.3 min (bands at 30 k-points) on 16 vCPUs (Intel Xeon), summing to 16 min.", "BoltzTraP2, band interpolation and Boltzmann transport, 2 runs (44 atoms, 88 bands): 43 s (74 irreducible k-points) and 62 s (129 irreducible k-points) on 4 vCPUs (AMD EPYC).", "BoltzTraP2, band interpolation and search for valleys (44 atoms, 88 bands, 43 irreducible k-points): 4 s on 4 vCPUs (AMD EPYC).", "Together these used 18 vCPU-hours."]}}